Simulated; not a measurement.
{"material": "amorphous SiO₂/largely crystalline HfO₂ with an oxide layer of 75% Al and 25% Nb", "family": "dipole layers between amorphous silica and largely crystalline hafnia", "design": {"dopant": "Nb", "codopant": "Al", "share": 75}, "added_cations_1e14_per_cm2": {"Al": 5.44, "Nb": 1.81}, "method": "Learned potentials made this structure. NEP89 quenched the two films, and PET-MAD relaxed them, and then, with every mass set to 25 u, melted the middle of the stack at 5000 K, held it at 3200 K for 4.5 ps, cooled it to 1400 K in 9 ps and then to 100 K, and relaxed it. r²SCAN at 500 eV (PAW, Γ point, dipole correction) then relaxed it for up to 12 steps, towards 0.12 eV/Å. Atoms tagged 0 stayed where the potentials put them, and those tagged 2 moved as one body. The undoped stacks' and crystalline oxides' values were calculated beforehand in the DFT code, with the same PAW files. A threshold shift is the vacuum step of a blank, which is the same stack with a layer of HfO₂, less this stack's.", "check_against_measurements": "This method missed its check: for six elements, differences between mean shifts were 0.32 V off, where 0.25 was allowed and predicting no change gives 0.44. That supports a large change's direction, and not its size. The other quantities are unchecked. Measured with Al alone, in other stacks: +40 mV for each 10¹⁴/cm² (Suarez-Segovia et al., IEEE Electron Device Letters), and +0.12 V for 0.56 nm of its oxide (Zheng et al., IEEE Transactions on Electron Devices, 2022). No measured shift was compared for Nb.", "limits": "There is no silicon channel, gate metal or fixed charge, and the layer was put at the interface by hand. The potentials have no explicit long-range electrostatics. PET-MAD's energies favour large dipoles more than r²SCAN's do, so it probably exaggerates differences between layers. The slab's free faces can set its gap. The melt's height is fixed by an assumed volume for each oxide, which the added thickness mostly repeats.", "note": "This is one small glass. Its step scatters from glass to glass by 0.6 to 1.2 V, depending on the layer, so only the mean of many is a prediction. A state's shares are as the DFT code divides it among the atoms, and another division would give other shares.", "zero_of_the_shifts": "The blank only adds HfO₂ to HfO₂, which should shift nothing, yet its vacuum step lies 0.26 ± 0.05 V from that of the stack with no layer, for an unknown cause. So the zero of these shifts is unsure by about that much, and those from the blank were mostly more negative than the measured ones.", "threshold_shift_of_all_cells_V": {"mean": 0.291, "standard_error": 0.074, "cells": 128, "mean_from_the_stack_with_no_layer": 0.556}, "r2SCAN": {"vacuum_step_hafnia_less_silica_eV": -1.667, "slab_gap_eV": 3.647, "highest_filled_state_shares": {"Si": 0.01, "O": 0.95, "Hf": 0.02, "Nb": 0.01, "Al": 0.01}, "lowest_empty_state_shares": {"Si": 0.0, "O": 0.31, "Hf": 0.03, "Nb": 0.63, "Al": 0.02}, "threshold_shift_V": -0.112, "largest_force_left_eV_per_angstrom": 0.052, "dopants": {"Al": {"effective_coordination_number": 3.91, "oxygen_bond_angstrom": 1.756, "share_of_its_oxygens_on_Si": 0.33, "share_of_its_oxygens_on_Hf": 0.57}, "Nb": {"effective_coordination_number": 4.6, "oxygen_bond_angstrom": 1.921, "share_of_its_oxygens_on_Si": 0.3, "share_of_its_oxygens_on_Hf": 0.4}}, "Si_O_Si_bridges": 42, "oxygens_on_one_Si": 12, "O_O_bonds": 0}, "structure_from_the_learned_potentials": {"cell_angstrom": [10.5, 10.5, 29.0], "elements": "Si O O Si O O O O O O O O O O Si O O O O Si O Si O Si O O O Si O O Si O Si Si O O O O O Si O O Si Si Si Si Si O O O O O O Si Si O O O Si Si Si Si O O O O O O Si Si O O O O O Hf O O Hf Hf O O O Hf Hf O Hf O Hf O O Hf O O O O O O O O O O Hf Hf O Hf O Hf Hf Hf O O Hf O O O O O O O O Hf O O O O O O Hf O O Hf O Hf Hf O Hf O Hf Hf Hf O O O O Nb Al O Nb O Al O Al O O O O Al O O Al Al O O O O", "tags": "0110000011001011011111110101001001100110111010111110011011000011000001101222211212122212221112222212212111211111211122111211212112221111222121221111111111111111111111", "positions_angstrom": [[5.218, 5.362, 8.14], [8.928, 6.123, 10.112], [8.344, 3.602, 9.569], [4.324, 3.213, 6.251], [1.137, 1.319, 6.067], [6.629, 0.207, 6.27], [0.399, 10.289, 8.221], [4.559, 6.758, 7.581], [2.851, 4.402, 10.153], [2.862, 1.064, 12.836], [2.836, 3.386, 5.609], [2.194, 7.564, 6.797], [9.085, 8.831, 10.002], [7.838, 1.337, 8.387], [1.708, 3.36, 9.55], [7.303, 7.758, 11.582], [4.456, 1.588, 6.38], [10.098, 10.155, 12.782], [3.229, 7.055, 10.757], [8.419, 1.573, 15.23], [5.196, 5.492, 9.735], [5.403, 0.627, 9.959], [2.624, 9.823, 11.057], [0.64, 0.15, 16.13], [0.028, 6.51, 5.649], [1.774, 0.992, 15.362], [10.154, 7.907, 7.802], [8.795, 7.499, 10.967], [5.563, 3.87, 5.375], [4.366, 4.037, 7.674], [2.733, 0.95, 11.22], [4.326, 9.26, 6.429], [7.028, 4.199, 6.077], [9.4, 4.812, 9.272], [7.937, 3.109, 15.632], [3.38, 8.829, 8.793], [7.637, 2.713, 6.285], [5.718, 9.724, 10.701], [1.912, 8.714, 13.576], [1.472, 2.885, 6.346], [0.618, 6.543, 14.843], [5.234, 8.795, 13.091], [6.419, 9.08, 12.019], [0.607, 7.782, 6.479], [5.545, 4.325, 13.035], [0.201, 0.11, 6.6], [8.796, 0.602, 12.426], [4.072, 1.362, 10.453], [0.947, 5.222, 17.734], [8.693, 1.693, 13.623], [1.056, 8.255, 9.897], [1.792, 2.91, 7.937], [9.182, 0.542, 6.288], [3.883, 5.547, 10.713], [7.964, 2.051, 9.84], [9.522, 5.233, 7.698], [6.458, 1.804, 10.352], [1.677, 2.006, 10.509], [10.381, 8.952, 9.034], [7.81, 1.194, 6.785], [5.103, 0.162, 6.821], [3.623, 8.076, 7.368], [0.338, 4.213, 9.735], [8.93, 1.349, 10.967], [5.194, 0.178, 8.429], [0.514, 9.245, 5.765], [6.644, 5.122, 7.372], [0.252, 3.848, 5.873], [9.777, 5.136, 6.111], [2.623, 8.465, 10.172], [4.969, 2.852, 13.12], [8.309, 4.967, 5.389], [0.122, 1.903, 19.837], [5.295, 8.544, 21.8], [5.296, 5.825, 21.616], [1.798, 7.08, 23.197], [1.797, 5.826, 21.616], [3.192, 3.199, 15.225], [8.808, 5.981, 19.493], [5.293, 1.824, 23.189], [6.983, 9.936, 19.988], [3.543, 0.531, 23.554], [3.463, 10.018, 19.964], [7.044, 9.662, 22.086], [0.045, 4.417, 22.103], [1.792, 3.299, 21.807], [0.087, 8.66, 18.164], [7.042, 2.972, 23.623], [8.792, 1.824, 23.192], [8.795, 3.303, 21.81], [4.522, 5.252, 12.185], [1.9, 0.912, 19.462], [0.43, 9.093, 15.848], [7.044, 8.226, 23.619], [1.788, 0.576, 21.602], [8.799, 5.83, 21.622], [8.792, 0.577, 21.603], [1.797, 8.546, 21.799], [1.663, 2.502, 17.734], [0.043, 2.971, 23.625], [5.293, 0.573, 21.602], [5.852, 4.918, 17.767], [3.545, 4.414, 22.096], [8.78, 0.598, 19.49], [3.736, 8.576, 15.883], [5.42, 5.944, 19.46], [3.546, 8.228, 23.618], [1.672, 6.051, 19.438], [7.168, 3.305, 18.114], [10.467, 3.306, 18.417], [5.683, 4.841, 14.704], [3.528, 5.241, 19.813], [5.296, 7.078, 23.198], [0.02, 9.854, 19.933], [4.844, 7.63, 18.487], [1.074, 10.49, 17.736], [7.042, 0.53, 23.558], [3.548, 5.783, 23.57], [3.564, 2.035, 19.485], [9.492, 7.124, 17.162], [4.492, 0.673, 14.943], [3.546, 9.663, 22.082], [7.206, 7.163, 19.403], [0.078, 4.641, 20.0], [7.046, 5.783, 23.576], [3.491, 5.861, 16.766], [8.796, 8.549, 21.808], [8.833, 4.629, 17.957], [3.673, 9.403, 14.177], [5.295, 3.298, 21.804], [0.053, 5.784, 23.579], [1.792, 1.824, 23.19], [10.418, 7.202, 19.645], [5.077, 0.821, 19.569], [4.558, 4.359, 16.294], [2.025, 7.701, 18.256], [0.047, 9.664, 22.084], [0.04, 0.53, 23.559], [8.798, 7.081, 23.204], [6.659, 8.766, 18.203], [7.045, 4.417, 22.101], [7.098, 4.616, 19.944], [3.543, 2.972, 23.619], [0.05, 8.227, 23.618], [7.235, 0.605, 15.679], [0.02, 8.485, 13.639], [7.538, 4.456, 14.57], [9.939, 7.456, 12.14], [10.388, 5.534, 16.088], [0.309, 3.709, 15.753], [3.778, 1.993, 13.997], [6.821, 1.937, 19.496], [3.521, 7.551, 17.25], [9.8, 1.036, 15.905], [7.467, 10.2, 12.528], [5.453, 10.407, 17.745], [8.513, 5.716, 15.269], [8.273, 7.434, 15.818], [5.537, 2.544, 16.949], [8.852, 2.089, 18.071], [5.644, 0.885, 16.267], [1.702, 2.639, 15.983], [6.806, 7.92, 16.484], [8.869, 8.343, 14.498], [8.687, 9.561, 18.11], [7.151, 4.4, 12.856]]}, "structure_after_r2SCAN": {"cell_angstrom": [10.5, 10.5, 29.0], "elements": "Si O O Si O O O O O O O O O O Si O O O O Si O Si O Si O O O Si O O Si O Si Si O O O O O Si O O Si Si Si Si Si O O O O O O Si Si O O O Si Si Si Si O O O O O O Si Si O O O O O Hf O O Hf Hf O O O Hf Hf O Hf O Hf O O Hf O O O O O O O O O O Hf Hf O Hf O Hf Hf Hf O O Hf O O O O O O O O Hf O O O O O O Hf O O Hf O Hf Hf O Hf O Hf Hf Hf O O O O Nb Al O Nb O Al O Al O O O O Al O O Al Al O O O O", "tags": "0110000011001011011111110101001001100110111010111110011011000011000001101222211212122212221112222212212111211111211122111211212112221111222121221111111111111111111111", "positions_angstrom": [[5.218, 5.362, 8.14], [8.869, 6.167, 10.091], [8.248, 3.669, 9.522], [4.324, 3.213, 6.251], [1.137, 1.319, 6.067], [6.629, 0.207, 6.27], [0.399, 10.289, 8.221], [4.559, 6.758, 7.581], [2.775, 4.433, 10.091], [2.747, 1.098, 12.755], [2.836, 3.386, 5.609], [2.194, 7.564, 6.797], [9.048, 8.871, 9.952], [7.838, 1.337, 8.387], [1.636, 3.383, 9.521], [7.224, 7.832, 11.522], [4.456, 1.588, 6.38], [10.039, 10.331, 12.709], [3.178, 7.078, 10.722], [8.208, 1.793, 15.113], [5.152, 5.486, 9.736], [5.345, 0.686, 9.938], [2.619, 9.856, 11.02], [0.434, 0.408, 15.957], [0.028, 6.51, 5.649], [1.514, 1.285, 15.16], [10.154, 7.907, 7.802], [8.718, 7.56, 10.921], [5.563, 3.87, 5.375], [4.366, 4.037, 7.674], [2.657, 0.986, 11.138], [4.326, 9.26, 6.429], [7.028, 4.199, 6.077], [9.342, 4.848, 9.264], [7.73, 3.331, 15.498], [3.38, 8.829, 8.793], [7.637, 2.713, 6.285], [5.623, 9.797, 10.704], [1.789, 8.828, 13.447], [1.472, 2.885, 6.346], [0.418, 6.794, 14.729], [5.191, 8.882, 13.076], [6.366, 9.157, 11.992], [0.607, 7.782, 6.479], [5.382, 4.383, 12.948], [0.201, 0.11, 6.6], [8.713, 0.729, 12.367], [3.994, 1.425, 10.385], [0.668, 5.456, 17.559], [8.539, 1.854, 13.522], [1.032, 8.271, 9.916], [1.792, 2.91, 7.937], [9.182, 0.542, 6.288], [3.798, 5.572, 10.65], [7.897, 2.118, 9.799], [9.522, 5.233, 7.698], [6.388, 1.876, 10.308], [1.585, 2.029, 10.466], [10.381, 8.952, 9.034], [7.81, 1.194, 6.785], [5.103, 0.162, 6.821], [3.623, 8.076, 7.368], [0.262, 4.216, 9.735], [8.88, 1.45, 10.913], [5.194, 0.178, 8.429], [0.514, 9.245, 5.765], [6.644, 5.122, 7.372], [0.252, 3.848, 5.873], [9.777, 5.136, 6.111], [2.601, 8.488, 10.154], [4.798, 2.922, 13.091], [8.309, 4.967, 5.389], [-0.18, 2.189, 19.649], [4.967, 8.86, 21.597], [4.968, 6.141, 21.413], [1.47, 7.396, 22.995], [1.469, 6.142, 21.413], [2.924, 3.44, 15.046], [8.501, 6.272, 19.29], [4.965, 2.14, 22.986], [6.662, 10.219, 19.785], [3.215, 0.847, 23.351], [3.147, 10.32, 19.762], [6.716, 9.978, 21.883], [-0.283, 4.733, 21.901], [1.464, 3.615, 21.604], [-0.201, 8.936, 17.976], [6.714, 3.287, 23.42], [8.464, 2.14, 22.989], [8.467, 3.618, 21.608], [4.338, 5.305, 12.149], [1.608, 1.212, 19.266], [0.225, 9.351, 15.67], [6.716, 8.542, 23.417], [1.46, 0.892, 21.4], [8.471, 6.146, 21.419], [8.464, 0.893, 21.4], [1.469, 8.862, 21.597], [1.342, 2.77, 17.532], [-0.285, 3.287, 23.422], [4.965, 0.889, 21.399], [5.547, 5.185, 17.581], [3.217, 4.73, 21.893], [8.46, 0.864, 19.294], [3.495, 8.831, 15.723], [5.108, 6.221, 19.258], [3.218, 8.544, 23.416], [1.358, 6.329, 19.249], [6.867, 3.584, 17.938], [10.153, 3.568, 18.233], [5.503, 5.008, 14.569], [3.211, 5.519, 19.618], [4.968, 7.394, 22.996], [-0.291, 10.149, 19.729], [4.54, 7.896, 18.297], [0.864, 10.73, 17.557], [6.714, 0.846, 23.356], [3.22, 6.099, 23.368], [3.268, 2.337, 19.266], [9.213, 7.391, 16.976], [4.25, 0.844, 14.854], [3.218, 9.978, 21.879], [6.894, 7.438, 19.207], [-0.252, 4.931, 19.803], [6.718, 6.099, 23.373], [3.213, 6.119, 16.543], [8.468, 8.865, 21.605], [8.538, 4.911, 17.758], [3.549, 9.572, 13.987], [4.967, 3.614, 21.602], [-0.275, 6.099, 23.376], [1.464, 2.14, 22.988], [10.112, 7.49, 19.45], [4.772, 1.109, 19.365], [4.281, 4.614, 16.1], [1.728, 7.948, 18.057], [-0.281, 9.98, 21.881], [-0.288, 0.845, 23.356], [8.47, 7.397, 23.001], [6.36, 9.023, 17.997], [6.717, 4.732, 21.898], [6.795, 4.908, 19.747], [3.215, 3.288, 23.417], [-0.278, 8.543, 23.415], [7.009, 0.839, 15.551], [-0.099, 8.642, 13.561], [7.349, 4.661, 14.43], [9.842, 7.546, 12.102], [10.117, 5.787, 15.932], [0.025, 3.985, 15.529], [3.52, 2.14, 13.923], [6.5, 2.23, 19.322], [3.224, 7.798, 17.059], [9.578, 1.285, 15.83], [7.408, 10.297, 12.456], [5.171, 10.666, 17.569], [8.259, 5.979, 15.085], [8.009, 7.698, 15.616], [5.272, 2.799, 16.762], [8.534, 2.356, 17.908], [5.415, 1.134, 16.113], [1.409, 2.923, 15.785], [6.54, 8.161, 16.293], [8.683, 8.577, 14.328], [8.39, 9.828, 17.922], [6.976, 4.472, 12.733]]}, "run_times": ["melt and quench of 2 cells with the learned potential PET-MAD, 64 runs (166 atoms): 2,433 to 7,485 s each on 4 vCPUs (AMD EPYC, Intel Xeon).", "r²SCAN relaxation, 128 runs (166 atoms): 93 to 1,123 s each on 16 vCPUs (AMD EPYC, Intel Xeon).", "HSE06 single point, 4 runs (166 atoms): 483 to 681 s each on 16 vCPUs (AMD EPYC)."]}